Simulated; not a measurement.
{"formula": "AuCrS4", "space_group": "P2/m", "property": "band gap", "method": {"name": "HSE06, without phonons or spin–orbit coupling, but for the values that name the coupling", "program": "dft", "known_error": "In our tests on 44 magnetic insulators of 3d metals, HSE06 missed the measured gap, mostly an edge of absorption, by 0.7 eV on average, and was usually too wide."}, "notes": ["Whether the gap is direct is judged in the zone of the magnetic cell, which is twice as large as the crystal's primitive cell and folds its bands.", "HSE06 can open a false gap in a magnetic chalcogenide, pnictide or intermetallic compound of V, Cr, Fe, Co or Ni that is really a metal, or make a real gap far too wide: in one of our tests three times the measured one.", "That is with the moments along c, and is only an estimate, since a magnet's band edges may be other states in the two methods.", "The remaining notes are on the crystal's structure and ground state.", "r²SCAN can choose the wrong magnetic order, or give one to a crystal that really has none."], "caution": "The crystal's structure or ground state is in some doubt; see the notes after the results.", "values": {"band_gap_eV": 0.82, "gap_type": "indirect", "least_direct_gap_eV": 1.56, "band_gap_with_spin_orbit_eV": 0.84}, "structure": {"cell": {"a": 4.74, "b": 3.534, "c": 6.994, "beta": 91.5}, "sites": [["Au", "1a", 0, 0, 0], ["Cr", "1f", 0, 0.5, 0.5], ["S", "2m", 0.3203, 0, 0.4095], ["S", "2n", 0.1964, 0.5, 0.8207]], "relaxed_in": "r²SCAN", "starting_structure": "a guess, made by putting other elements into another crystal's structure, and relaxing or resizing it with learned potentials"}, "ground_state": {"method": "r²SCAN", "program": "dft", "energy_above_hull_meV_per_atom": 53, "band_gap_eV": 0.23, "band_gap_with_spin_orbit_eV": 0.25, "magnetic_order": "antiferromagnetic"}, "notes_on_the_results": {"notes": ["The gap with spin–orbit coupling is HSE06's, plus the 0.02 eV that the coupling adds to the gap in r²SCAN on this structure.", "The remaining notes are on the crystal's structure and ground state.", "Calculated moments can open a gap as narrow as this crystal's in one that is really a metal, as r²SCAN's do in TaSe₂, though a real gap may also be wider."]}, "run_times": {"this_property": ["HSE06 single point with band energies (12 atoms, 48 k-points, bands at 7 k-points, spin-polarised): 90 s on 16 vCPUs (AMD EPYC).", "PBEsol+U single point, 6 runs (12 atoms, 12 k-points, spin-polarised): 6 to 14 s each on 4 vCPUs (AMD EPYC), summing to 53 s.", "PBEsol+U search for the lowest filling of the orbitals (12 atoms, 12 k-points, spin-polarised, light settings): 6 s on 4 vCPUs (AMD EPYC).", "HSE06 single point with band energies (12 atoms, 48 k-points, bands at 7 k-points, spin-polarised): 4.9 min on 16 vCPUs (AMD EPYC).", "Together these used 1.8 vCPU-hours."]}}